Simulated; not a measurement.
{"formula": "Y3MnO7", "space_group": "C222_1", "property": "magnetic ordering temperature, exchange couplings and magnons", "method": {"name": "r²SCAN+U (U = 1.7 eV on Mn) fit to collinear orders' energies, with a classical Monte Carlo", "program": "The DFT code and UppASD 6.0.2", "known_error": "On oxides and fluorides with a U it was mostly too low, and came within a quarter of the measured ordering temperature for 7 of 9 in our first test but only 1 of 11 in a second, where it gave 0.1 to 2 times the measured one, and it was far too high for a ferromagnetic iodide."}, "notes": ["These values belong to the calculated collinear order, which may well not be the real one, and another order would have others.", "The couplings are from the energies of collinear orders, with the relaxed crystal held. 14 runs were made, in cells of up to 44 atoms. The k-meshes have 30 to 60 points.", "The Curie–Weiss temperature is much rougher than an ordering temperature, and can have the wrong sign where couplings compete.", "With the same couplings, quantum spins S would have mean-field and Curie–Weiss temperatures (S + 1)/S times as large as these classical ones.", "With a U the couplings and magnons may still be too strong. Classical spins order too low, which can hide that in the temperature.", "The remaining notes are on the crystal's structure and ground state.", "In our tests on oxides, the gap in r²SCAN with a U missed measured ones by 0.5 eV on average, and was about as often too wide as too narrow.", "r²SCAN+U can choose the wrong magnetic order, or give one to a crystal that really has none."], "caution": "Some of these results are doubtful; see the notes after them.", "structure": {"cell": {"a": 7.492, "b": 10.093, "c": 7.325}, "sites": [["Y", "4a", 0.0325, 0, 0], ["Y", "8c", 0.2286, 0.2727, 0.7555], ["Mn", "4a", 0.488, 0, 0], ["O", "4b", 0, 0.1347, 0.25], ["O", "4b", 0, 0.5637, 0.25], ["O", "4b", 0, 0.8623, 0.25], ["O", "8c", 0.1897, 0.3884, 0.0324], ["O", "8c", 0.1991, 0.3751, 0.4752]], "relaxed_in": "r²SCAN+U (U = 1.7 eV on Mn)", "starting_structure": "a calculated one from the Alexandria database"}, "values": {"curie_temperature_K": null}, "ground_state": {"method": "r²SCAN+U", "program": "dft", "energy_above_hull_meV_per_atom": 83, "magnetic_order": "ferromagnetic", "kind_of_order_is_decided_in_this_method": false}, "notes_on_the_results": {"notes": ["The fit is too poor for any of the figures below to be given as a value. Such a misfit comes from couplings of more than two spins, from orbitals that are filled differently in different orders, or from longer couplings than could be fitted.", "They are fitted to E = −Σ J e·e over pairs of unit vectors, so a positive J favours parallel spins. There are 5 couplings, out to 7.5 Å, which take in those of longer bonds. Of the couplings, 4 are too small to tell from none, and taken as none. The fit has no separate term for one bond within that reach, at 7.37 Å, so its coupling is either missing or taken in by others. The fit misses the energies by 8.8 meV per spin, where those energies span 59 meV per spin. The spins are Mn 2.0 μB, as their shares of the net moment when all are parallel.", "The chief couplings in meV, each with the first atom's number of such neighbours: Mn–Mn −12.9 (4 at 7.18 Å).", "All of one atom's couplings add up to: Mn −51.4 meV.", "Cooled in UppASD, the model ends in a spiral or canted state, 51 meV per spin below this order. In that state the Mn–Mn pairs at 7.18 Å that are parallel in this order have a mean cosine of −1.00.", "In a classical Monte Carlo (UppASD) the cooled state orders at 84 K, against 199 K in mean field. That state isn't the collinear order that was calculated. In one direction its order has next to no stiffness, since its layers or chains are hardly coupled or since couplings cancel, and a lone layer or chain of such spins never quite orders. So the Monte Carlo's figure is only an estimate: the temperature at which the order spreads across the finite sample that was simulated, or across one of its layers. Whether and where the real crystal orders would depend on its anisotropy and on quantum fluctuations, which are left out. The Curie–Weiss temperature is −199 K for these classical spins.", "The remaining notes are on the crystal's structure and ground state.", "The magnetic order is undecided, since the lowest states are too close to rank with confidence.", "The gap depends on the order: in r²SCAN+U and on the same k-points, another state, with opposed spins and no net moment, has a gap that is 0.22 eV wider."]}, "run_times": {"this_property": ["r²SCAN+U single point, 13 runs (spin-polarised): from 28 s (22 atoms, 60 k-points) to 63 s (44 atoms, 36 k-points) on 16 vCPUs, summing to 11 min.", "r²SCAN+U single point (22 atoms, 60 k-points, spin-polarised): 56 s on 4 vCPUs (AMD EPYC).", "UppASD, classical Heisenberg Monte Carlo temperature scan with the model's ground state (2 spins and 4 couplings per cell, supercells of some thousands of spins): 98 s on 16 vCPUs (AMD EPYC).", "Together these used 3.3 vCPU-hours."]}}